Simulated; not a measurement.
{"material": "amorphous Zr₅₂Ba₃₃Hf₁₅ oxide", "nominal_atomic_percent": {"Ba": 12.36, "Hf": 5.62, "O": 62.55, "Zr": 19.48}, "how_its_cells_were_made": "The learned potential PET-MAD-S 1.6 cooled 6 melts of about 100 atoms (starting temperature 3900 to 4400 K) at 86 to 97 K/ps, with its pressure corrected to DFT's, to 45% of their starting temperature, and then to 300 K in a few ps. VASP, in r²SCAN+rVV10 without spin, then relaxed each glass's atoms and volume at 0 K. Springs kept the hot anions from pairing. So fast a quench leaves more disorder than a real glass has, and the composition may really crystallise or unmix.", "cell": "Number 4 of 6. One cell's values scatter about the glass's.", "atoms_in_the_cell": {"Ba": 12, "Hf": 5, "O": 62, "Zr": 20}, "structure": {"method": "A learned potential's quench, last relaxed in r²SCAN+rVV10 by our DFT code.", "cubic_cell_side_angstrom": 11.528, "positions_angstrom": {"Ba": [[1.76, 10.19, 5.97], [4.99, 5.83, 11.32], [4.39, 2.11, 11.06], [11.04, 7.96, 2.95], [2.72, 6.11, 7.38], [9.15, 8.64, 6.73], [3.57, 5.07, 3.48], [8.78, 1.87, 6.26], [7.95, 11.21, 9.1], [3.32, 10.28, 9.82], [0.29, 8.0, 9.95], [4.31, 0.84, 3.47]], "Hf": [[9.81, 5.7, 0.47], [8.03, 10.16, 3.63], [0.73, 2.04, 4.86], [7.93, 2.61, 11.05], [10.17, 4.59, 3.54]], "O": [[0.58, 3.14, 11.41], [9.48, 3.78, 0.0], [2.69, 7.14, 4.85], [9.79, 7.81, 0.38], [1.04, 1.26, 6.73], [5.52, 8.48, 10.66], [5.89, 5.18, 2.14], [5.49, 3.08, 4.19], [0.84, 4.21, 8.65], [8.79, 3.02, 3.64], [3.24, 3.06, 6.65], [9.56, 4.39, 8.34], [5.19, 11.06, 0.43], [2.62, 1.05, 1.36], [11.25, 5.52, 10.63], [11.15, 5.53, 2.03], [5.59, 10.4, 8.19], [7.78, 0.62, 3.06], [9.9, 11.19, 7.3], [8.38, 8.19, 3.81], [7.29, 5.3, 4.49], [0.32, 1.76, 9.24], [1.13, 10.04, 8.43], [10.99, 3.71, 5.51], [6.03, 6.26, 8.29], [6.68, 3.9, 10.19], [7.87, 8.62, 9.12], [9.77, 10.46, 2.66], [10.28, 6.14, 4.79], [5.58, 1.02, 6.09], [6.78, 1.01, 10.73], [3.55, 10.07, 2.18], [1.58, 9.25, 3.57], [3.21, 3.86, 9.57], [6.82, 3.63, 7.29], [6.39, 10.05, 2.52], [3.13, 1.08, 9.1], [3.79, 8.28, 8.17], [4.23, 10.03, 5.03], [11.5, 0.66, 1.59], [0.52, 9.72, 0.86], [8.36, 6.13, 6.94], [1.66, 0.39, 3.99], [9.04, 1.02, 0.75], [8.17, 6.14, 10.55], [6.4, 8.39, 6.58], [6.8, 7.72, 1.19], [2.43, 6.61, 10.46], [9.08, 2.09, 9.49], [10.54, 0.94, 4.6], [10.46, 10.65, 10.11], [7.67, 10.62, 5.53], [8.59, 5.34, 2.25], [2.13, 2.96, 3.64], [2.76, 4.11, 0.94], [11.34, 6.95, 7.41], [5.59, 7.33, 4.25], [11.23, 2.89, 2.89], [4.81, 5.16, 6.0], [4.09, 7.57, 1.96], [6.7, 2.42, 1.37], [8.16, 10.15, 0.22]], "Zr": [[1.62, 10.83, 2.22], [7.04, 0.18, 1.07], [7.07, 6.78, 2.98], [1.41, 2.62, 1.64], [11.38, 11.52, 8.5], [7.95, 8.13, 11.05], [10.39, 5.42, 6.73], [2.12, 2.5, 8.25], [5.18, 3.1, 6.23], [10.29, 10.75, 0.56], [5.15, 9.15, 1.13], [5.7, 8.29, 8.55], [3.58, 8.44, 3.76], [6.95, 3.69, 2.96], [6.39, 6.34, 5.99], [10.75, 3.38, 9.8], [7.6, 4.98, 8.7], [9.81, 1.31, 2.79], [1.79, 4.78, 10.7], [5.75, 10.53, 6.23]]}}, "density": {"method": "The volume that VASP's r²SCAN+rVV10 gave after the learned potential's quench.", "known_error": "It was 4% from the measured density (root mean square) in 45 oxide glasses and dense films.", "g_per_cm3": 5.81}, "thermal_conductivity": {"method": "Calculated by the harmonic theory of Allen and Feldman, in r²SCAN+rVV10 without spin, by our plane-wave PAW DFT code. That relaxed the cell's atoms again at its volume, to 0.003 eV/Å, and found its force constants by perturbation theory, at 500 eV and Γ. They were interpolated to 4×4×4 wavevectors, with the long-ranged forces of the Born charges. A mode's diffusivity sums its couplings to the others by the heat flux, and we gave that sum's delta function a Gaussian's standard deviation of 0.98 meV, which is four spacings of the lower half of the modes. The modes have Bose–Einstein statistics, and the structure is frozen at every temperature. Anharmonicity, the long free paths of sound waves, any electrons' heat and a film's interfaces are left out.", "known_error": "It usually reads low, and it failed its check on films. For about 55 bulk oxide glasses at room temperature, it gave a median 0.8 of the measured value, and 0.65 to 1.1 for eight in ten. About a quarter of those were measured as diffusivities, which we multiplied by our own heat capacities. For 19 oxide and nitride films the median was 0.8 too, but that range was 0.5 to 1.6, and it predicted the changes between one laboratory's films no better than assuming none. In–Zn and In–Ga–Zn oxides read 0.45 to 0.75, and no oxide of Hf or Zr could be checked. Other temperatures are nearly unchecked, and the cold values can be much lower still, as Si₃N₄'s was at 100 K.", "at_300_k_w_per_m_k": 0.66, "along_x_y_and_z_at_300_k_w_per_m_k": [0.597, 0.728, 0.655], "by_temperature_w_per_m_k": {"100 K": 0.341, "150 K": 0.466, "200 K": 0.555, "250 K": 0.617, "300 K": 0.66, "400 K": 0.712, "500 K": 0.74, "600 K": 0.757}}, "dielectric_response": {"method": "Perturbation theory in r²SCAN+rVV10 by our DFT code, on a shifted 2×2×2 mesh, with the ions' part from the harmonic modes at Γ. One soft mode can dominate that part in a cell.", "known_error": "These weren't themselves checked against measurements. In 356 oxide cells both constants were a median 2% above those of a method in VASP, whose static constant erred by about 25% against measured oxides. That one was 1.6 to 1.8 times too high for five of nine films with much La or Zr, and only 0.4 to 0.6 of the four highest measured constants, those of Nb₂O₅, SrTa₂O₆, LaLuO₃ and a bismuth borate.", "electronic_dielectric_constant": 4.0, "static_dielectric_constant": 18.2, "mean_born_charges_e": {"Ba": 2.79, "Hf": 4.65, "O": -2.46, "Zr": 4.78}}, "run_times": ["r²SCAN+rVV10 relaxation, perturbation theory with a field and Allen–Feldman sums in our DFT code (99 atoms): 618 s on 16 vCPUs (AMD EPYC)."]}